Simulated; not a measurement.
{"material": "AlN with Y on 33.3% of the cation sites, stress-free", "wanted": "its permittivity, stiffness and piezoelectric constants", "series": ["AlN with 16 X on cation sites, in a cell of 48 formula units, stress-free: the element X changes", "AlN with n Y on cation sites, in a cell of 48 formula units, stress-free: the number n changes"], "method": "Plane-wave PAW DFT in our DFT code, at 0 K, in a neutral periodic cell of 48 formula units, Al32Y16N48, with a smooth cutoff centred at 570 eV (510 in HSE06). Structures were searched with the learned potential PET-MAD, and relaxed on the forces of r²SCAN+rVV10. The cations are in one fixed quasi-random arrangement. The cell's a and c are relaxed, and it keeps its hexagonal shape. Values in r²SCAN, PBEsol, LDA and HSE06 are each relaxed again in that functional, on its own lattice. Gaps are between the last filled and the first empty level on four k-points that include Γ, after a search for lower electronic states. Optical permittivities and Born charges are by perturbation theory, on k-points that our DFT code refines. The ions' harmonic response, the stiffness and the Berry phases are by finite differences on the k-point (¼, ¼, ¼), and in HSE06 on those four points.", "definitions": "Permittivities are relative and at fixed strain, stiffnesses are at fixed field, and piezoelectric constants are the proper ones. All are those of one domain, with no part from moving walls, hopping defects or a change of phase. Axis 3 is c, from a cation to the anion that it bonds along c, and the tensors are averaged about it. d33f = e33/C33 and e31f = e31 − e33·C13/C33 are a clamped film's, kt² = e33²/(e33² + ε₀·ε33·C33), and the sound speed is the longitudinal one at open circuit. The effective polar frequency is that at which one vibration with all the Born charges' strength would give the ions' part of the permittivity. The shifts are means along axis 3, for a field or a strain along it, and linearity is tested only there. Coordinations are Hoppe's effective ones.", "known_errors": ["Mean errors of r²SCAN+rVV10 against measurements at room temperature, with marks that were set beforehand: undoped wurtzites' stiffness, 5% on 15 values (mark 10%); undoped wurtzites' piezoelectric constants, 17% on 6 values (mark 20%); undoped wurtzites' static permittivity, 8% on 5 values (mark 15%); AlScN's stiffness, 5% on 14 values (mark 10%) and 8% on 6 changes with doping (mark 50%); AlScN's piezoelectric constants e, 10% on 11 values (mark 20%) and 22% on 2 changes with doping (mark 50%); AlScN's piezoelectric constants d, 13% on 7 values (mark 30%); d33 in wurtzite alloys other than AlScN, 57% on 4 values (mark 30%), which misses; their gain in d33, 37% on 6 changes with doping (mark 50%); AlN alloys' coupling, 36% on 7 values (mark 30%) and 65% on 2 changes with doping (mark 50%), which misses; AlN alloys' sound speed, 6% on 5 values (mark 7%) and 20% on 3 changes with doping (mark 50%); AlN alloys' static permittivity, 19% on 8 values (mark 20%); wurtzites' optical permittivity, 12% on 11 values (mark 10%) and 37% on 5 changes with doping (mark 50%), which misses.", "For AlN and its alloys alone, the sizes were off by these amounts: static permittivity −35 to +15% (9 values); constants e −13 to +24% (14 values); constants d −22 to +28% (9 values); coupling −4 to +94% (7 values); stiffness −16 to +14% (19 values); optical permittivity −6 to −3% (3 values).", "Most alloys' measured values are films' or resonators', and laboratories differ by up to about half, so that error may not all be the method's. Strained films, GaN's piezoelectric constants and hosts other than AlN, GaN and ZnO weren't checked against measurements.", "Against denser k-meshes, in three alloys, the semilocal permittivities, stiffnesses and e33 moved by 0.2% at most, and the shears' e by under 2%.", "In 8 polar cells VASP, along our DFT code's patterns of shifts, differed on average by 12.6% in the ions' part of ε33, 1.2% in e33 and 0.3% in C33.", "In 12 nitride alloys, the standard deviation between two or three quasi-random arrangements was 0 to 8% in e33, 1 to 12% in d33f and 0 to 5% in ε33."], "phases": {"wurtzite": {"static_permittivity_33": {"r²SCAN+rVV10": 13.79, "r²SCAN": 13.89, "PBEsol": 14.58, "LDA": 14.22, "HSE06": 13.82}, "static_permittivity_11": {"r²SCAN+rVV10": 10.38, "r²SCAN": 10.4, "PBEsol": 10.9, "LDA": 10.71, "HSE06": 10.12}, "optical_permittivity_33": {"r²SCAN+rVV10": 5.25, "r²SCAN": 5.22, "PBEsol": 5.78, "LDA": 5.71, "HSE06": 5.01}, "optical_permittivity_11": {"r²SCAN+rVV10": 5.18, "r²SCAN": 5.15, "PBEsol": 5.67, "LDA": 5.63, "HSE06": 4.92}, "e33_C_per_m2": {"r²SCAN+rVV10": 2.1, "r²SCAN": 2.04, "PBEsol": 2.23, "LDA": 2.31, "HSE06": 2.13}, "e31_C_per_m2": {"r²SCAN+rVV10": -0.82, "r²SCAN": -0.8, "PBEsol": -0.82, "LDA": -0.86, "HSE06": -0.81}, "e15_C_per_m2": {"r²SCAN+rVV10": -0.43, "r²SCAN": -0.41, "PBEsol": -0.42, "LDA": -0.44, "HSE06": -0.4}, "d33_pm_per_V": {"r²SCAN+rVV10": 17.3, "r²SCAN": 16.6, "PBEsol": 21.0, "LDA": 21.1, "HSE06": 17.7}, "d31_pm_per_V": {"r²SCAN+rVV10": -7.5, "r²SCAN": -7.2, "PBEsol": -8.9, "LDA": -9.0, "HSE06": -7.6}, "d15_pm_per_V": {"r²SCAN+rVV10": -5.7, "r²SCAN": -5.4, "PBEsol": -5.8, "LDA": -5.9, "HSE06": -5.1}, "d33f_pm_per_V": {"r²SCAN+rVV10": 9.25, "r²SCAN": 9.01, "PBEsol": 10.75, "LDA": 10.6, "HSE06": 9.48}, "e31f_C_per_m2": {"r²SCAN+rVV10": -1.95, "r²SCAN": -1.87, "PBEsol": -2.11, "LDA": -2.21, "HSE06": -1.97}, "thickness_coupling_kt2_percent": {"r²SCAN+rVV10": 13.7, "r²SCAN": 13.0, "PBEsol": 15.7, "LDA": 16.3, "HSE06": 14.1}, "C33_GPa": {"r²SCAN+rVV10": 227, "r²SCAN": 227, "PBEsol": 208, "LDA": 218, "HSE06": 224}, "C11_GPa": {"r²SCAN+rVV10": 256, "r²SCAN": 255, "PBEsol": 245, "LDA": 255, "HSE06": 259}, "C12_GPa": {"r²SCAN+rVV10": 134, "r²SCAN": 130, "PBEsol": 131, "LDA": 139, "HSE06": 132}, "C13_GPa": {"r²SCAN+rVV10": 122, "r²SCAN": 120, "PBEsol": 120, "LDA": 127, "HSE06": 122}, "C44_GPa": {"r²SCAN+rVV10": 76, "r²SCAN": 77, "PBEsol": 73, "LDA": 75, "HSE06": 79}, "sound_speed_along_c_km_per_s": {"r²SCAN+rVV10": 8.03, "r²SCAN": 8.01, "PBEsol": 7.77, "LDA": 7.88, "HSE06": 8.0}, "gap_eV": {"r²SCAN+rVV10": 3.16, "r²SCAN": 3.19, "PBEsol": 2.68, "LDA": 2.68, "HSE06": 3.93}, "lattice_constants_A": {"r²SCAN+rVV10": [3.346, 5.169], "r²SCAN": [3.35, 5.181], "PBEsol": [3.35, 5.151], "LDA": [3.325, 5.108], "HSE06": [3.348, 5.16]}, "what_explains_them_in_r²SCAN+rVV10": {"c_over_a": 1.545, "mean_u": 0.393, "least_and_most_buckling_of_a_column_A": [0.24, 0.74], "volume_per_cation_site_A3": 25.06, "density_g_per_cm3": 4.084, "by_element": {"Al": {"coordination": 3.9, "bond_A": 1.922, "bader_charge_e": 2.48, "born_charge_11_33_e": [2.62, 2.72], "shift_against_N_pm_per_MV_per_cm": 0.31, "shift_against_N_pm_per_percent_of_strain": 0.9}, "Y": {"coordination": 4.1, "bond_A": 2.228, "bader_charge_e": 1.96, "born_charge_11_33_e": [3.19, 3.35], "shift_against_N_pm_per_MV_per_cm": 0.54, "shift_against_N_pm_per_percent_of_strain": 2.24}, "N": {"coordination": 3.4, "bond_A": 1.967, "bader_charge_e": -2.31, "born_charge_11_33_e": [-2.81, -2.93]}}, "largest_shear_stress_that_the_held_shape_leaves_GPa": 1.2, "effective_polar_frequency_11_33_per_cm": [541, 440], "ions'_part_of_the_permittivity_33": {"linear": 8.54, "between fields of ±1 MV/cm": 8.53}, "with_the_ions_clamped": {"e33_C_per_m2": -0.52, "C33_GPa": 354}, "ions'_part_of_e33_C_per_m2": {"linear": 2.62, "between strains of ±0.5%": 2.62}}}}, "changes": {"from": "AlN, stress-free", "the wurtzite phase's static permittivity along c": {"r²SCAN+rVV10": 4.64, "r²SCAN": 4.72, "PBEsol": 4.79, "LDA": 4.69, "HSE06": 4.67, "methods_agree_on_the_sign": "yes"}, "the wurtzite phase's e33, in C/m²": {"r²SCAN+rVV10": 0.59, "r²SCAN": 0.58, "PBEsol": 0.64, "LDA": 0.67, "HSE06": 0.6, "methods_agree_on_the_sign": "yes"}, "the wurtzite phase's d33 with its plane clamped, in pm/V": {"r²SCAN+rVV10": 5.33, "r²SCAN": 5.2, "PBEsol": 6.27, "LDA": 6.17, "HSE06": 5.46, "methods_agree_on_the_sign": "yes"}, "the wurtzite phase's thickness coupling kt², in %": {"r²SCAN+rVV10": 6.9, "r²SCAN": 6.6, "PBEsol": 8.1, "LDA": 8.4, "HSE06": 7.0, "methods_agree_on_the_sign": "yes"}, "the wurtzite phase's C33, in GPa": {"r²SCAN+rVV10": -157, "r²SCAN": -157, "PBEsol": -146, "LDA": -153, "HSE06": -157, "methods_agree_on_the_sign": "yes"}}, "r²SCAN+rVV10_structure_of_the_wurtzite_phase": {"cell_A": [[10.037, 0.0, 0.0], [0.0, 11.59, 0.0], [0.0, 0.0, 10.339]], "fractional_positions": {"Al": "0.9996 0.0169 0.9974; 0.1672 0.2409 0.0002; 0.9964 0.1561 0.2482; 0.9922 0.0130 0.5044; 0.1435 0.2568 0.5021; 0.9917 0.1720 0.7511; 0.1590 0.4116 0.7515; 0.9889 0.6756 0.2657; 0.1527 0.9305 0.2628; 0.9850 0.4946 0.5160; 0.9894 0.6710 0.7434; 0.1552 0.9223 0.7525; 0.3311 0.1686 0.2676; 0.5105 0.4046 0.2642; 0.5169 0.2477 0.4910; 0.3395 0.4942 0.0107; 0.5039 0.7437 0.9959; 0.5202 0.9207 0.2636; 0.5212 0.7501 0.5087; 0.5127 0.9071 0.7427; 0.8305 0.2443 0.9912; 0.6756 0.1565 0.2655; 0.6815 0.9956 0.5039; 0.8328 0.2477 0.5087; 0.6765 0.1612 0.7398; 0.8285 0.4109 0.7456; 0.6534 0.4962 0.9948; 0.8426 0.9225 0.2640; 0.6818 0.5020 0.5105; 0.8278 0.7506 0.5114; 0.6750 0.6675 0.7470; 0.8433 0.9254 0.7417", "Y": "0.1547 0.4076 0.2336; 0.9894 0.4933 0.9736; 0.1463 0.7593 0.0075; 0.1522 0.7593 0.4912; 0.3384 0.9933 0.0073; 0.5068 0.2571 0.0136; 0.3442 0.9994 0.4830; 0.3260 0.1633 0.7316; 0.5092 0.4137 0.7370; 0.3431 0.6763 0.2373; 0.3302 0.4901 0.4837; 0.3346 0.6734 0.7519; 0.6735 0.0006 0.9962; 0.8294 0.4073 0.2521; 0.8221 0.7606 0.9875; 0.6738 0.6669 0.2492", "N": "0.9974 0.0020 0.1888; 0.1650 0.2187 0.1869; 0.9891 0.1702 0.4377; 0.1289 0.4116 0.4469; 0.0010 0.0126 0.6885; 0.1354 0.2601 0.6865; 0.9995 0.1771 0.9389; 0.1866 0.4028 0.9543; 0.9878 0.5299 0.1862; 0.1468 0.7669 0.2343; 0.9700 0.6519 0.4520; 0.1419 0.9430 0.4398; 0.9951 0.4985 0.7101; 0.1417 0.7627 0.7108; 0.9882 0.6686 0.9200; 0.1479 0.9379 0.9351; 0.3420 0.0008 0.2377; 0.5061 0.2388 0.2327; 0.3255 0.1979 0.4544; 0.5336 0.4096 0.4505; 0.3350 0.9700 0.7030; 0.5229 0.2316 0.6740; 0.3255 0.1717 0.9452; 0.4926 0.4324 0.9458; 0.3532 0.4807 0.2087; 0.5149 0.7806 0.1740; 0.3565 0.6822 0.4595; 0.5374 0.9035 0.4440; 0.3098 0.4896 0.6954; 0.5283 0.7524 0.6881; 0.3385 0.6584 0.9832; 0.5083 0.8903 0.9219; 0.6771 0.0009 0.2164; 0.8328 0.2242 0.1796; 0.6785 0.1597 0.4489; 0.8311 0.4101 0.4689; 0.6750 0.9979 0.6920; 0.8330 0.2480 0.6922; 0.6791 0.1734 0.9212; 0.7997 0.4011 0.9346; 0.6472 0.4842 0.1789; 0.8516 0.7701 0.2038; 0.6742 0.6627 0.4618; 0.8423 0.9166 0.4530; 0.6922 0.5128 0.6904; 0.8325 0.7580 0.6990; 0.6475 0.6513 0.9351; 0.8587 0.9375 0.9221"}}, "run_times": ["one phase's search with PET-MAD, and its r²SCAN+rVV10 relaxations in our DFT code (96 atoms): 172 s on 4 vCPUs (AMD EPYC).", "one phase's search with PET-MAD, and its r²SCAN+rVV10 relaxations in our DFT code (96 atoms): 146 s on 8 vCPUs (AMD EPYC).", "r²SCAN+rVV10 relaxations and responses to fields and strains, for 1 phase, in our DFT code (96 atoms): 1,079 s on 8 vCPUs (AMD EPYC).", "the phases relaxed again in r²SCAN, in our DFT code, with steps from PET-MAD (96 atoms): 46 s on 4 vCPUs (AMD EPYC).", "r²SCAN relaxations and responses to fields and strains, for 1 phase, in our DFT code (96 atoms): 719 s on 8 vCPUs (AMD EPYC).", "the phases relaxed again in PBEsol, in our DFT code, with steps from PET-MAD (96 atoms): 47 s on 4 vCPUs (AMD EPYC).", "PBEsol relaxations and responses to fields and strains, for 1 phase, in our DFT code (96 atoms): 446 s on 8 vCPUs (AMD EPYC).", "the phases relaxed again in LDA, in our DFT code, with steps from PET-MAD (96 atoms): 42 s on 4 vCPUs (AMD EPYC).", "LDA relaxations and responses to fields and strains, for 1 phase, in our DFT code (96 atoms): 320 s on 8 vCPUs (AMD EPYC).", "HSE06 relaxations and responses to fields and strains, for 1 phase, in our DFT code (96 atoms): 141 s on one H200."]}